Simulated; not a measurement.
{"formula": "Fe2VSe4", "space_group": "C2/m", "property": "effective masses", "method": {"name": "HSE06 without spin–orbit coupling or phonons, as the bare bands' conductivity masses, averaged over each edge's carriers at 300 K", "program": "dft"}, "notes": ["Holes at 300 K, from the DFT code's levels in HSE06, without spin–orbit coupling, which isn't set up here for magnets. The sums are on a k-mesh of 30,624 points, which is filled where there are carriers. HSE06's levels were found at 1,860 distinct points, and give a gap of 0.19 eV.", "HSE06 can open a false gap in a magnetic chalcogenide, pnictide or intermetallic compound of V, Cr, Fe, Co or Ni that is really a metal, or make a real gap far too wide: in one of our tests three times the measured one.", "The remaining notes are on the crystal's structure and ground state.", "Without a U, r²SCAN can turn an insulating sulfide or selenide with moments into a metal, as r²SCAN did GaV₄S₈ in our tests, though most such metals had no gap in HSE06 either.", "r²SCAN can give a metal moments that are too large, or that the real one lacks, and can choose the wrong order."], "caution": "Some of these results are doubtful; see the notes after them.", "structure": {"cell": {"a": 14.713, "b": 3.462, "c": 7.011, "beta": 126.35}, "sites": [["Fe", "4i", 0.2362, 0, 0.3243], ["V", "2a", 0, 0, 0], ["Se", "4i", 0.1169, 0, 0.462], ["Se", "4i", 0.3721, 0, 0.0062]], "relaxed_in": "r²SCAN", "starting_structure": "a calculated one from the Materials Project"}, "values": {"electron_mass_mₑ": 0.38, "electron_mass_in_the_lightest_direction_mₑ": 0.2, "electron_mass_in_the_heaviest_direction_mₑ": 8.4, "electron_density_of_states_mass_mₑ": 0.96, "effective_density_of_conduction_states_at_300_K_per_cm3": 2.4e+19, "hole_mass_mₑ": 0.23, "hole_mass_in_the_lightest_direction_mₑ": 0.12, "hole_mass_in_the_heaviest_direction_mₑ": 12, "hole_density_of_states_mass_mₑ": 0.74, "effective_density_of_valence_states_at_300_K_per_cm3": 1.6e+19}, "ground_state": {"method": "r²SCAN", "program": "dft", "energy_above_hull_meV_per_atom": 79, "magnetic_order": "antiferromagnetic"}, "notes_on_the_results": {"notes": ["Electrons at 300 K, from the DFT code's levels in HSE06, without spin–orbit coupling, which isn't set up here for magnets. The sums are on a k-mesh of 19,584 points, which is filled where there are carriers. HSE06's levels were found at 2,163 distinct points, and give a gap of 0.19 eV.", "Over all their valleys, the conductivity mass is 0.20 mₑ along b, 0.36 at 22° from the normal to the bc plane and 8.43 at 22° from c, with a harmonic mean of 0.38. Within the layers the mass runs from 0.20 mₑ along b to 0.36 at 24° from the normal to the bc plane, with a harmonic mean of 0.25. The density-of-states mass is 0.96 mₑ, and so the complexity factor is 4.1, which is that mass over the conductivity mass's harmonic mean in all three directions, both unrounded, to the power 3/2. Among the calculated states within 0.1 eV of the edge, the next band of its spin lies at least 0.52 eV higher at the same wavevector.", "The magnetic cell is twice as large as the crystal's primitive cell. That folds the bands, so the next band can be the same one, brought from another wavevector.", "In these bands the largest site moment is 3.54 μB, against r²SCAN's 3.22 μB. The masses are averaged over any magnetic domains, with the moments held in their order, which a real crystal may have lost at 300 K.", "The least direct gap is only 0.25 eV. Light masses often go nearly as that gap, and then share HSE06's error in it. Their mean at 300 K can be well above the mass at the edge itself.", "These values aren't quite converged: between two k-meshes the masses differ by up to 10%, and the complexity factors by up to 1%.", "Over all their valleys, the conductivity mass is 0.12 mₑ along b, 0.22 at 23° from the normal to the bc plane and 12.1 at 23° from c, with a harmonic mean of 0.23. Within the layers the mass runs from 0.12 mₑ along b to 0.22 at 24° from the normal to the bc plane, with a harmonic mean of 0.15. The density-of-states mass is 0.74 mₑ, and so the complexity factor is 6.0, which is that mass over the conductivity mass's harmonic mean in all three directions, both unrounded, to the power 3/2. Among the calculated states within 0.1 eV of the edge, the next band of its spin lies at least 0.89 eV lower at the same wavevector.", "These values aren't quite converged: between two k-meshes the masses differ by up to 7%, and the complexity factors by up to 1%.", "The remaining notes are on the crystal's structure and ground state.", "Another structure of this formula, one from the Materials Project in space group Cm, lies 12 meV per atom below the crystal.", "In its magnetic order, a distortion strains the crystal by up to 0.8% and shifts atoms by up to 0.07 Å, which is averaged out in the structure that is given."], "on_the_method": {"known_error": "We have no test on magnets or on so narrow a gap, and in our tests on 15 crystals without moments and with gaps over 1 eV, HSE06's electron masses were typically 10% from the measured ones, while holes' are less sure."}}, "run_times": {"this_property": ["HSE06 single point with band energies, 516 runs (14 atoms, 4×4×4 k-mesh, spin-polarised): from 67 s to 4.6 min (both of those: bands at 8 k-points) on 32 vCPUs, summing to 15 h.", "PBEsol+U single point, 2 runs (14 atoms, 12 k-points, spin-polarised): 11 to 12 s each on 4 vCPUs (AMD EPYC).", "PBEsol+U search for the lowest filling of the orbitals (14 atoms, 12 k-points, spin-polarised, light settings): 2.6 min on 4 vCPUs (AMD EPYC).", "HSE06 single point with band energies (14 atoms, 4×4×4 k-mesh, bands at 4 k-points, spin-polarised): 22 min on 32 vCPUs (AMD EPYC).", "Together these used 488 vCPU-hours."]}}